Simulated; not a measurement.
{"formula": "Ti2Se3", "space_group": "C2/m", "property": "relaxed structure and formation energy", "method": {"name": "r²SCAN", "program": "dft", "known_error": "On compounds other than oxides and halides in our tests, it missed measured formation enthalpies by 0.06 eV per atom and volumes by 1.6% on average. Its competing phases and elements may have used any of our builds. Put on one zero, their energies agreed within 0.13 meV per atom in nine of ten, but about one magnetic run in fifty ended in another state."}, "notes": ["A learned potential took the relaxation's first steps, and DFT finished it. No distortion of lower symmetry was looked for, except any that an order of spins or orbitals brings, so the crystal may be unstable against one.", "The hull is built from a list of measured and predicted phases of these elements, in the same method. Most of those were relaxed by a learned potential and then loosely by DFT, which in a few left the potential's cell as it was.", "In our tests the cohesive energies of 22 transition metals missed by 0.4 eV per atom on average, and a compound carries its elements' errors in proportion.", "The states at the Fermi level are averaged over about 0.1 eV.", "A label such as Ti1 counts that element's sites, in the structure's order.", "The formation energy is relative to ω-Ti (lower in r²SCAN than its usual form) and trigonal Se.", "Without a U, r²SCAN can turn an insulating sulfide or selenide with moments into a metal, as r²SCAN did GaV₄S₈ in our tests, though most such metals had no gap in HSE06 either.", "r²SCAN can give a metal moments that are too large, or that the real one lacks, and can choose the wrong order."], "caution": "Some of these results are doubtful; see the notes after them.", "structure": {"cell": {"a": 6.271, "b": 10.864, "c": 6.389, "beta": 108.52}, "sites": [["Ti", "2a", 0, 0, 0], ["Ti", "2d", 0, 0.5, 0.5], ["Ti", "4g", 0, 0.3235, 0], ["Se", "4i", 0.2557, 0, 0.758], ["Se", "8j", 0.2491, 0.1676, 0.257]], "relaxed_in": "r²SCAN", "before_relaxation": {"source": "a calculated one from the Open Quantum Materials Database", "space_group": "C2/m", "cell": {"a": 6.206, "b": 10.746, "c": 6.358, "beta": 108.94}, "sites": [["Ti", "2a", 0, 0, 0], ["Ti", "2d", 0, 0.5, 0.5], ["Ti", "4g", 0, 0.3302, 0], ["Se", "4i", 0.2447, 0, 0.7478], ["Se", "8j", 0.2494, 0.1696, 0.2601]]}}, "values": {"formation_energy_eV_per_atom": -1.324, "energy_above_hull_meV_per_atom": 35, "cohesive_energy_eV_per_atom": 4.71, "band_gap_eV": 0.0, "states_at_fermi_level_per_eV_per_atom": 0.47, "unenhanced_sommerfeld_coefficient_mJ_per_K2_per_mol_of_atoms": 1.1, "density_g_per_cm3": 5.35, "volume_Å3_per_atom": 20.63, "magnetic_order": "antiferromagnetic", "kind_of_order_is_decided_in_this_method": false, "net_moment_μB_per_formula_unit": 0.0, "dimensions_of_bonding": 3, "is_polar": false, "nearest_neighbours_Å": {"Ti–Se": 2.52}, "neighbours": {"Ti1": "6 Se (2 at 2.56 and 4 at 2.61 Å) [TiSe₆ octahedron]", "Ti2": "6 Se at 2.58 Å [TiSe₆ octahedron]", "Ti3": "6 Se (2 at 2.52, 2 at 2.61 and 2 at 2.63 Å) [TiSe₆ octahedron, angles 86 to 96°]", "Se1": "4 Ti (1 at 2.56, 1 at 2.58 and 2 at 2.63 Å)", "Se2": "4 Ti (1 at 2.52, 1 at 2.58 and 2 at 2.61 Å)"}, "shortest_distances_of_other_pairs_Å": {"Ti–Ti": 3.51}, "lowest_mixture_of_other_formulas": [{"formula": "Ti5Se8", "space_group": "C2/m", "share_of_atoms": 0.65, "formation_energy_eV_per_atom": -1.353, "structure_is_by_analogy": true}, {"formula": "Ti3Se4", "space_group": "P6_3/m", "share_of_atoms": 0.35, "formation_energy_eV_per_atom": -1.366, "structure_is_from": "the Materials Project"}], "energy_above_that_mixture_meV_per_atom": 33}, "notes_on_the_results": {"notes": ["Through their 6 Se, Ti1 and Ti3 each share edges with 8 Ti, and corners with 2 Ti (Ti–Se–Ti 177 to 178°). Through its 6 Se, Ti2 shares edges with 6 Ti, and corners with 6 Ti (Ti–Se–Ti 177 to 178°).", "The crystal lies 35 meV per atom above another structure of this formula, one from OQMD in space group P2_1/m. That structure has a formation energy of −1.359 eV per atom and 20.8 Å³ per atom, and is listed with 10 atoms in its primitive cell. On its own mesh of k-points, that structure's gap is zero in r²SCAN (a full calculation may find another magnetic order, and a gap that differs by about 1 eV).", "The magnetic order is undecided, since the lowest states are too close to rank with confidence.", "In its magnetic order, a distortion strains the crystal by up to 0.5% and shifts atoms by up to 0.08 Å, which is averaged out in the structure that is given. Before that averaging, Ti3 has 6 Se at 2.51 to 2.65 Å."]}, "run_times": {"relaxation_and_ground_state": ["The learned potential PET-MAD, first guess at the structure, which DFT may not use (10 atoms): 10 s on 4 vCPUs (AMD EPYC).", "r²SCAN single point, 2 runs (10 atoms): 16 s (180 k-points, light settings) and 22 s (60 k-points, spin-polarised) on 4 vCPUs (AMD EPYC).", "r²SCAN single point, 21 runs (spin-polarised): from 11 s (10 atoms, 180 k-points, light settings) to 60 s (20 atoms, 256 k-points) on 16 vCPUs (AMD EPYC), summing to 9.4 min.", "r²SCAN relaxation, with its SCF unconverged (10 atoms, 192 k-points, spin-polarised, 1 step): 2.3 min on 16 vCPUs (AMD EPYC).", "r²SCAN relaxation (10 atoms, 192 k-points, spin-polarised, 7 steps): 10 min on 16 vCPUs (AMD EPYC).", "r²SCAN relaxation (20 atoms, 108 k-points, spin-polarised, 7 steps): 23 min on 32 vCPUs (AMD EPYC).", "r²SCAN single point, 9 runs (spin-polarised): from 32 s (10 atoms, 192 k-points, light settings) to 8.8 min (10 atoms, 8×8×8 k-mesh) on 16 vCPUs (AMD EPYC), summing to 21 min.", "r²SCAN single point, 2 runs (20 atoms, 256 k-points, spin-polarised): 13 to 16 min each on 32 vCPUs (Intel Xeon).", "r²SCAN relaxation, 4 runs (spin-polarised): from 21 s (10 atoms, 192 k-points, 5 steps) to 83 s (20 atoms, 100 k-points, 7 steps) on 16 vCPUs (AMD EPYC), summing to 3.4 min.", "r²SCAN single point with band energies (20 atoms, 256 k-points, bands at 292 k-points, spin-polarised): 2.2 min on 16 vCPUs (AMD EPYC).", "Together these used 41 vCPU-hours."]}}